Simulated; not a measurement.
{"material": "amorphous Sb₃₀As₆Se₆₄", "family": "selector and phase-change alloys", "design": {"base": "Se", "second": "As", "second_percent": 6, "third": "Sb", "third_percent": 30, "fourth": null, "fourth_percent": 0}, "nominal_atomic_percent": {"As": 6.0, "Sb": 30.0, "Se": 64.0}, "method": "A learned potential (a NEP) made 4 melts of about 100 atoms at 1400 K. The DFT code then cooled them on r²SCAN+rVV10's own forces, from 1200 to 300 K at 14 K/ps under 0.3 GPa, at Γ, with large-core PAW datasets, a cutoff of 300 eV, a smearing of 0.15 eV, steps of 10 fs and a loose convergence of the electrons. It then relaxed the atoms and the volume at 0 K, with its usual datasets. The load was chosen to bring six trial glasses near their measured densities when a learned potential cooled them. So fast a quench leaves more disorder than a real glass has, and the composition may really crystallise or unmix. The DFT code calculated the cells in r²SCAN+rVV10 at Γ, without spin. A cell counts as relaxed if no force is over 0.15 eV/Å. A learned potential proposes how the ions follow a strain or a field, and directions in which it slides are pinned. That can leave one cell's modulus a fifth too high. The moduli are Voigt's averages, an upper bound. Neighbours are counted within 0.4 Å of the sum of their covalent radii but not across four-membered rings, and their means are over the atoms. The mean bond length averages each kind of bond's median. The formation energy is from the elements' crystals, in the same build and at the same cutoff but on their own k-meshes, with no correction. The electrons' responses are plain r²SCAN's. ε∞ and the Born charges are by perturbation theory, on a shifted 2×2×2 mesh. The spectrum is the DFT code's, of independent electrons on a 2×2×2 mesh, with the empty bands raised by HSE06's shift. Tauc's line is fitted where α is 100,000 to 400,000 per cm. The index is at 1550 nm, from that spectrum alone. The index leaves out the defects' absorption, below the Tauc gap or under 0.25 eV in r²SCAN. From that cut up to the foot of the range of Tauc's fit, or to 0.2 eV above the cut if that is higher, ε₂ is capped by a curve of Tauc's form, (1 − cut/E)², which is scaled to meet the spectrum there, so that ε₂ falls to zero with no step. That shape is a choice. The index's standard error holds the cut and the cap still. A nearly gapless cell's index can be a fifth from the others'. In plain r²SCAN the mean gap of the cells is 1.29 eV at Γ, but 1.17 eV on the spectrum's mesh, so a gap at Γ can overstate a cell's band gap.", "check_against_measurements": "None of these values has been checked against measurements.", "density_g_per_cm3": {"mean": 4.938, "standard_error": 0.043, "cells": 4}, "youngs_modulus_gpa": null, "refractive_index": {"mean": 3.043, "standard_error": 0.046, "cells": 4}, "static_dielectric_constant": {"mean": 19.956, "standard_error": 1.356, "cells": 4}, "tauc_gap_ev": {"mean": 1.533, "standard_error": 0.041, "cells": 4}, "mean_coordination": {"mean": 2.42, "standard_error": 0.027, "cells": 4}, "mean_bond_length_angstrom": {"mean": 2.571, "standard_error": 0.006, "cells": 4}, "formation_energy_ev_per_atom": {"mean": -0.132, "standard_error": 0.002, "cells": 4}, "reuss_lower_bound_on_youngs_modulus_gpa": null, "neighbours": {"As": {"As": {"number": 0.167, "median_distance_angstrom": 2.48}, "Sb": {"number": 0.083, "median_distance_angstrom": 2.697}, "Se": {"number": 2.75, "median_distance_angstrom": 2.42}}, "Sb": {"Se": {"number": 3.067, "median_distance_angstrom": 2.623}}, "Se": {"As": {"number": 0.258, "median_distance_angstrom": 2.42}, "Sb": {"number": 1.438, "median_distance_angstrom": 2.623}, "Se": {"number": 0.352, "median_distance_angstrom": 2.368}}}, "spectrum": {"note": "Near and below the gap it includes the defect states that so fast a quench leaves. There one cell's transition can dominate, and so coarse a mesh can exaggerate it.", "photon_energy_ev": [0.5, 1.0, 1.5, 2.0, 2.5, 3.0, 3.5, 4.0, 4.5], "epsilon_2": [0.0, 0.0, 0.077, 2.358, 7.204, 10.619, 12.238, 12.299, 11.497]}, "each_cells_hse06_gap_between_levels_at_gamma_ev": [1.663, 1.558, 1.903, 1.605], "hse06_shift_of_the_spectrum_ev": 0.425, "each_cells_refractive_index": [3.112, 3.065, 2.905, 3.086], "notes_on_the_results": {"why_null": "Values of youngs_modulus_gpa and reuss_lower_bound_on_youngs_modulus_gpa that aren't known to be sound are left out.", "remarks": ["HSE06's highest filled and lowest empty levels at Γ may be a defect's.", "HSE06's shift is how much further apart it puts the six levels on each side of the gap, on average, than r²SCAN does.", "Tauc's line is fitted to the cells' mean r²SCAN spectrum of independent electrons, raised by HSE06's shift, where α is 100,000 to 400,000 cm⁻¹.", "The cells that have a spectrum have a mean density of 4.938 g/cm³.", "The index depends on the place and the shape of its cut. With a linear ramp from 0.2 eV below the cut to 0.2 eV above it, in place of the cap, it would be 3.044."]}, "run_times": ["melt and quench on a learned NEP in LAMMPS, and an anneal on PET-MAD-S 1.6, of which only 4 hot melts are used here, 6 runs (100 atoms): 776 to 1,261 s each on 4 vCPUs (AMD EPYC, Intel Xeon).", "r²SCAN+rVV10 dynamics in the DFT code, for one of a quench's four stages, 16 runs (100 atoms): 187 to 358 s each on one H100.", "r²SCAN+rVV10 relaxation, 4 runs (100 atoms): 85 to 556 s each on 8 vCPUs (AMD EPYC, Intel Xeon).", "r²SCAN optical spectrum and HSE06 levels in the DFT code, 4 runs (100 atoms): 130 to 392 s each on 16 vCPUs (AMD EPYC, Intel Xeon).", "r²SCAN+rVV10 elastic constants in the DFT code, with the ions' moves proposed by the learned potential PET-MAD-S 1.6, 4 runs (100 atoms): 285 to 546 s each on 16 vCPUs (Intel Xeon).", "r²SCAN response to a field in the DFT code, 4 runs (100 atoms): 22 to 30 s each on one H100.", "r²SCAN+rVV10 force constants in the DFT code, along moves proposed by the learned potential PET-MAD-S 1.6, 4 runs (100 atoms): 117 to 171 s each on 16 vCPUs (AMD EPYC)."]}